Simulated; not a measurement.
{"formula": "RbLiPbO3", "space_group": "P2_1/m", "property": "effective masses", "method": {"name": "r²SCAN without spin–orbit coupling or phonons, as the bare bands' conductivity masses, averaged over each edge's carriers at 300 K", "program": "The DFT code and BoltzTraP2 26.3.1", "known_error": "We have no test on bands as narrow as its holes', whose masses depend strongly on the functional, and whose real carriers often hop as small polarons, while in our tests the electrons' masses of 12 semiconductors were 8% off HSE06's."}, "notes": ["A carrier's mass is the harmonic mean over directions.", "The distance to the next band is the least at one k-point, among the states within 0.1 eV of the edge.", "Spin–orbit coupling on its heavy atoms can change the masses markedly.", "Coordinates of k are in the reciprocal axes of the conventional cell.", "The remaining notes are on the crystal's structure and ground state.", "The gap in r²SCAN is typically 20 to 30% too narrow, by our tests."], "structure": {"cell": {"a": 7.603, "b": 3.436, "c": 7.781, "beta": 109.99}, "sites": [["Rb", "2e", 0.2149, 0.25, 0.2571], ["Li", "2e", 0.0777, 0.25, 0.5929], ["Pb", "2e", 0.6809, 0.25, 0.1538], ["O", "2e", 0.1423, 0.25, 0.8606], ["O", "2e", 0.5256, 0.25, 0.8578], ["O", "2e", 0.8206, 0.25, 0.4387]], "relaxed_in": "r²SCAN", "starting_structure": "a calculated one from the Alexandria database"}, "values": {"electron_mass_mₑ": 0.48, "electron_masses_by_direction_mₑ": {"along b": 0.41, "at 12° from [101]": 0.44, "at 10° from [10−1]": 0.65}, "electron_density_of_states_mass_mₑ": 0.47, "effective_density_of_conduction_states_at_300_K_per_cm3": 8.1e+18, "conduction_bottom_at": "Γ", "distance_to_the_next_conduction_band_eV": 1.52, "hole_mass_mₑ": 5.4, "hole_masses_by_direction_mₑ": {"along b": 3.6, "at 9° from the normal to the ab plane": 4.2, "at 9° from a": 23}, "hole_density_of_states_mass_mₑ": 7.8, "effective_density_of_valence_states_at_300_K_per_cm3": 5.4e+20, "valence_top_at": "near k = (0, 0.22, 0)", "distance_to_the_next_valence_band_eV": 0.07}, "ground_state": {"method": "r²SCAN", "program": "dft", "energy_above_hull_meV_per_atom": 0, "magnetic_order": "none"}, "run_times": {"this_property": ["r²SCAN single point with band energies, 5 runs (12 atoms, 48 k-points): from 8 s (bands at 132 k-points) to 17 s (bands at 320 k-points) on 16 vCPUs (Intel Xeon), summing to 66 s.", "r²SCAN single point with band energies (12 atoms, 48 k-points, bands at 1 k-point): 8 s on 4 vCPUs (Intel Xeon).", "BoltzTraP2, band interpolation and Boltzmann transport (12 atoms, 6 bands, 480 irreducible k-points): 7 s on 4 vCPUs (AMD EPYC).", "Together these used 19 vCPU-minutes."]}}